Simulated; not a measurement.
{"compound": "Zn(C4H7)2", "formula": "C8H14Zn", "g_per_mol": 175.6, "ligands_with_charges_guessed_from_their_bond_lengths": {"C4H7": "[CH-]=C(C)C"}, "crystal": "The start is a measured structure (at 143 K, Alfred Wooten et al., 2006, doi:10.1021/ja058700x; COD 4110523). As it's used here, it's in P2_1 and is made of endless chains, with 16 C8H14Zn in a primitive cell.", "method": "Plane-wave PAW DFT in VASP 6.6.1, at 520 eV, without spin–orbit coupling. rev-vdW-DF2 relaxed the crystal, with its cell and in its starting symmetry unless a mode at Γ proved clearly unstable, and the free molecule. r²SCAN-D4, r²SCAN+rVV10 and, in all but the dearest crystals, PBE0-D4 are single points on those structures. The compound is taken to stay this crystal and to evaporate whole: melting, other crystal forms, the loss of a ligand and decomposition weren't calculated, so a value doesn't show that it can be sublimed. Each molecule is in a cube that keeps it over 9 Å from its images, with a dipole correction. The crystal's k-mesh is 2×1×1 for its energies, in a primitive cell of 9.8×19.2×19.5 Å, and repeats over at least 10.5 Å for its relaxation. PBE0's exact exchange is cut off at 7 Å in both phases. No other size of molecule was tried in the vapour. Its vibrations weren't calculated, so it has no vapour pressure, and the crystal's stability is untested.", "known_errors": ["In a check against measurements, rev-vdW-DF2 met our marks for enthalpies and temperatures, but missed our mark for changes between like compounds. They're mostly halides, carbonyls, cyclopentadienyls and β-diketonates, with no amide or alkoxide. Some vibrations, single points and gases' shapes were redone after its first scores.", "On 69 measured crystals the enthalpy's mean error was 13% in rev-vdW-DF2, 13% in r²SCAN-D4, 19% in r²SCAN+rVV10 and 11% in PBE0-D4, with biases of +8%, +3%, +17% and +3%. Part of that is the measurements', as two of one compound differ by 13% on average, in the 39 that have several. In rev-vdW-DF2 the change between 92 like pairs was off by 14 kJ/mol (81% of its mean size), with the right sign in 40 of the 53 changes of 10 kJ/mol or more.", "On 29, the kelvins at which a measured pressure is reached were off by 8%, 12%, 8% and 12%, in that order of methods, and the pressures by a mean 1.0, 1.6, 1.0 and 1.7 powers of ten. For the 16 metal-organics, hypothetical packings included, log10 of the calculated pressure over the measured one averaged +1.2, +1.9, +0.1 and +2.4, and 9 M(acac)3's entropies of sublimation were 12 to 20% too high, which r²SCAN+rVV10's high enthalpies offset.", "Hypothetical packings were off by 24% in 25 enthalpies and 15% in 6 temperatures, in rev-vdW-DF2. The worst temperature, ZrBr4's, was off by -44%.", "A second DFT program, our DFT code, repeated 44 early crystals' static energies on the same structures. It differed by a mean 1.5% in r²SCAN+rVV10, but was always lower in rev-vdW-DF2: by 4 to 7% for compounds with carbon, and by up to 18% for halides.", "In small crystals, 680 eV (six tested) or finer grids (five) moved the static energies by 0.6% at most. Another 3 Å on the least vacuum and the mesh's least repeat (eleven) moved them by up to 0.3%, or 2% in SbI3. A larger cell for the vibrations moved six crystals' entropies by up to 1.6%, and their lowest optical modes by up to 7%, but in 39 whose first cell had forces of over 0.04 eV/Å it moved the entropy by up to 6%, and in 17 of those a low mode by 10 to 58%. ", "For a random 30 early molecules of over 35 atoms, a longer search of the gas's shapes, from another seed, gained at most 0.6 kJ/mol (0.3% of the static energy). "], "spin": {"net_unpaired_electrons": "0", "about": "No other spin of the crystal's own molecule was calculated."}, "sublimation": [{"change": "Zn(C4H7)2, crystal → Zn(C4H7)2, gas", "static_energy_kJ_per_mol": {"rev-vdW-DF2": 92.3, "r²SCAN-D4": 104.2, "r²SCAN+rVV10": 115.5, "PBE0-D4": 95.3, "range": "23.2 kJ/mol, 23% of their mean size"}, "enthalpy_at_298_K_kJ_per_mol_guessed_as_2RT_less": {"rev-vdW-DF2": 87.3, "r²SCAN-D4": 99.2, "r²SCAN+rVV10": 110.6, "PBE0-D4": 90.4, "range": "23.3 kJ/mol, 24% of their mean size"}}, {"change": "2 Zn(C4H7)2, crystal → Zn2C16H28 (the dimer), gas", "static_energy_kJ_per_mol": {"rev-vdW-DF2": 142.6, "r²SCAN-D4": 156.5, "r²SCAN+rVV10": 177.2, "PBE0-D4": 140.9, "range": "36.3 kJ/mol, 24% of their mean size"}, "enthalpy_at_298_K_kJ_per_mol_guessed_as_2RT_less": {"rev-vdW-DF2": 137.6, "r²SCAN-D4": 151.5, "r²SCAN+rVV10": 172.2, "PBE0-D4": 135.9, "range": "36.3 kJ/mol, 24% of their mean size"}}], "parts_of_the_first_static_energy_kJ_per_mol": {"the_D4_term_of_r²SCAN-D4": 47.2, "the_D4_term_of_PBE0-D4": 87.1}, "in_rev-vdW-DF2": {"crystal": {"density_g_per_cm3": 1.412, "space_group": "P2_1", "hall_symbol": "P 2yb", "cell_Å_and_degrees": [19.229, 9.789, 19.523, 90.0, 115.941, 90.0], "fractional_sites": "Zn 0.0090 0.7868 0.4911; Zn 0.9847 0.5343 0.4820; Zn 0.5178 0.9850 0.5144; Zn 0.5046 0.2363 0.4877; Zn 0.0109 0.3328 0.9839; Zn 0.0205 0.0856 0.0160; Zn 0.4883 0.4245 0.0153; Zn 0.5222 0.1755 0.0197; C 0.0905 0.6323 0.5006; C 0.8981 0.7134 0.4371; C 0.1548 0.5963 0.5639; C 0.8573 0.6912 0.3611; C 0.2300 0.5606 0.5618; C 0.1576 0.5875 0.6419; C 0.8930 0.6934 0.3062; C 0.7718 0.6601 0.3240; C 0.9665 0.4549 0.5726; C 0.9524 0.3877 0.3964; C 0.8942 0.4446 0.5684; C 0.9906 0.3441 0.3562; C 0.8778 0.4512 0.6371; C 0.8227 0.4251 0.4948; C 0.9490 0.2889 0.2764; C 0.0773 0.3421 0.3882; C 0.6047 0.8421 0.5345; C 0.4378 0.9036 0.5486; C 0.6384 0.7998 0.4899; C 0.4535 0.8896 0.6233; C 0.7202 0.7472 0.5231; C 0.5977 0.7953 0.4044; C 0.3918 0.8845 0.6511; C 0.5339 0.8763 0.6865; C 0.4827 0.0819 0.4056; C 0.5706 0.1665 0.5960; C 0.4132 0.0400 0.3511; C 0.6482 0.1439 0.6299; C 0.4020 0.9938 0.2735; C 0.3410 0.0351 0.3627; C 0.6970 0.1423 0.5872; C 0.6928 0.1168 0.7141; C 0.0855 0.4764 0.9796; C 0.9674 0.1630 0.9036; C 0.0931 0.5185 0.9170; C 0.9991 0.1482 0.8540; C 0.1616 0.5990 0.9211; C 0.0331 0.4907 0.8372; C 0.0850 0.1487 0.8789; C 0.9519 0.1323 0.7693; C 0.0979 0.9318 0.0268; C 0.0490 0.2449 0.0972; C 0.1625 0.9049 0.0917; C 0.1224 0.2703 0.1500; C 0.2348 0.8478 0.0908; C 0.1678 0.9268 0.1701; C 0.1914 0.2637 0.1329; C 0.1417 0.3063 0.2313; C 0.5065 0.5641 0.0977; C 0.4625 0.5028 0.9062; C 0.4565 0.6161 0.1230; C 0.3917 0.4981 0.8456; C 0.4817 0.7087 0.1913; C 0.3709 0.5901 0.0840; C 0.3173 0.5004 0.8536; C 0.3808 0.4912 0.7645; C 0.4103 0.2497 0.9890; C 0.6062 0.3176 0.0403; C 0.3703 0.2438 0.0316; C 0.6603 0.3642 0.1082; C 0.4086 0.2409 0.1172; C 0.2833 0.2390 0.9971; C 0.6550 0.3438 0.1822; C 0.7308 0.4427 0.1163; H 0.0992 0.6329 0.4482; H 0.8626 0.7101 0.4686; H 0.2248 0.5589 0.5034; H 0.2759 0.6345 0.5955; H 0.2507 0.4597 0.5883; H 0.1027 0.6185 0.6417; H 0.2043 0.6534 0.6824; H 0.1713 0.4819 0.6640; H 0.9561 0.7079 0.3353; H 0.8678 0.7775 0.2646; H 0.8807 0.5978 0.2728; H 0.7455 0.6733 0.3636; H 0.7618 0.5534 0.3032; H 0.7405 0.7250 0.2733; H 0.0123 0.4688 0.6310; H 0.8888 0.3812 0.3639; H 0.9302 0.4718 0.6897; H 0.8524 0.3538 0.6442; H 0.8343 0.5308 0.6301; H 0.8357 0.4091 0.4459; H 0.7890 0.3369 0.4990; H 0.7848 0.5153 0.4828; H 0.9642 0.1804 0.2748; H 0.9661 0.3430 0.2364; H 0.8858 0.2961 0.2548; H 0.1046 0.3810 0.4468; H 0.0973 0.4046 0.3531; H 0.0981 0.2370 0.3877; H 0.6444 0.8369 0.5960; H 0.3755 0.9110 0.5101; H 0.7515 0.7680 0.5846; H 0.7533 0.7908 0.4943; H 0.7195 0.6353 0.5149; H 0.5385 0.8346 0.3822; H 0.5958 0.6892 0.3839; H 0.6298 0.8560 0.3798; H 0.3333 0.8937 0.6044; H 0.4004 0.9668 0.6930; H 0.3956 0.7877 0.6820; H 0.5789 0.8831 0.6663; H 0.5403 0.7775 0.7160; H 0.5446 0.9562 0.7300; H 0.5295 0.0800 0.3872; H 0.5444 0.1658 0.6362; H 0.4559 0.9998 0.2669; H 0.3575 0.0568 0.2285; H 0.3807 0.8873 0.2628; H 0.3518 0.0694 0.4199; H 0.3173 0.9302 0.3539; H 0.2957 0.1009 0.3205; H 0.6621 0.1524 0.5253; H 0.7311 0.0470 0.5984; H 0.7393 0.2274 0.6066; H 0.6572 0.1331 0.7448; H 0.7448 0.1822 0.7399; H 0.7138 0.0100 0.7240; H 0.1345 0.5053 0.0340; H 0.9037 0.1576 0.8768; H 0.2056 0.6126 0.9800; H 0.1432 0.7012 0.8950; H 0.1887 0.5482 0.8883; H 0.0603 0.4541 0.8010; H 0.0019 0.5857 0.8106; H 0.9904 0.4149 0.8360; H 0.1176 0.1638 0.9407; H 0.1017 0.2296 0.8496; H 0.1036 0.0509 0.8636; H 0.8895 0.1264 0.7532; H 0.9694 0.0404 0.7480; H 0.9623 0.2194 0.7388; H 0.1037 0.9081 0.9742; H 0.0053 0.2583 0.1190; H 0.2275 0.8309 0.0324; H 0.2511 0.7498 0.1221; H 0.2845 0.9172 0.1202; H 0.1212 0.9930 0.1691; H 0.2239 0.9716 0.2087; H 0.1638 0.8280 0.1956; H 0.1758 0.2280 0.0747; H 0.2366 0.1957 0.1734; H 0.2183 0.3659 0.1398; H 0.1727 0.4049 0.2479; H 0.1809 0.2287 0.2706; H 0.0896 0.3122 0.2409; H 0.5671 0.5945 0.1328; H 0.5113 0.4977 0.8909; H 0.5448 0.7226 0.2194; H 0.4630 0.6693 0.2337; H 0.4544 0.8104 0.1741; H 0.3391 0.6861 0.0611; H 0.3499 0.5502 0.1247; H 0.3552 0.5171 0.0368; H 0.3275 0.5075 0.9134; H 0.2806 0.5873 0.8222; H 0.2832 0.4070 0.8285; H 0.3478 0.3990 0.7355; H 0.4363 0.4905 0.7609; H 0.3463 0.5791 0.7315; H 0.3735 0.2467 0.9270; H 0.6187 0.3441 0.9918; H 0.3999 0.1395 0.1374; H 0.3822 0.3159 0.1410; H 0.4711 0.2610 0.1412; H 0.2572 0.2365 0.9345; H 0.2601 0.3288 0.0148; H 0.2632 0.1485 0.0173; H 0.6056 0.2794 0.1754; H 0.6489 0.4429 0.2060; H 0.7087 0.2972 0.2255; H 0.7320 0.4587 0.0610; H 0.7843 0.3883 0.1544; H 0.7333 0.5437 0.1428"}, "gas": {"Zn(C4H7)2": {"search": "The learned potential OrbMol-v2 relaxed 40 shaken starts, with its groups turned and its ligands swung about the metal. DFT relaxed the shape that it has in the crystal's start, and the potential's lowest. The second ended lower, by 1.1 kJ/mol.", "net_unpaired_electrons": 0, "ligand_atoms_at_bonding_distance": "Zn has 2 C", "dipole_D": 0.81, "structure_Å": "Zn 0.358 -0.531 0.241; C -0.804 -1.732 -0.684; C 1.519 0.673 1.164; C -2.086 -1.467 -1.012; C 1.762 1.948 0.795; C -2.956 -2.450 -1.755; C -2.777 -0.172 -0.672; C 1.146 2.588 -0.422; C 2.680 2.859 1.569; H -0.424 -2.717 -0.994; H 2.033 0.331 2.074; H -2.418 -3.378 -1.986; H -3.854 -2.703 -1.164; H -3.323 -2.013 -2.701; H -2.121 0.520 -0.123; H -3.675 -0.354 -0.055; H -3.128 0.339 -1.586; H 0.490 1.897 -0.973; H 1.927 2.944 -1.118; H 0.553 3.477 -0.143; H 3.106 2.358 2.448; H 2.142 3.763 1.908; H 3.509 3.215 0.932"}, "Zn2C16H28 (the dimer)": {"search": "The learned potential OrbMol-v2 relaxed 56 shaken starts, with its groups turned and its ligands swung about the metal. DFT relaxed the shape that it has in the crystal's start, and the potential's lowest. The second ended lower, by 5.5 kJ/mol.", "net_unpaired_electrons": 0, "ligand_atoms_at_bonding_distance": "Zn has 2 C (×2)", "dipole_D": 0.32, "structure_Å": "Zn 0.370 1.494 0.146; Zn -1.131 -1.312 -0.110; C -0.229 -0.105 -2.632; C -0.009 -3.083 1.901; C -1.976 0.985 1.866; C 2.908 2.030 -1.168; C -1.148 -0.136 -1.639; C -1.101 -2.711 1.204; C -0.312 0.848 -3.794; C 0.989 -0.988 -2.651; C 1.345 -2.446 1.711; C -0.032 -4.172 2.944; C -2.869 1.798 0.967; C -2.671 0.397 3.066; C 3.824 2.698 -2.163; C 3.585 0.988 -0.315; C -0.663 0.775 1.613; C 1.600 2.338 -1.058; H -1.980 0.578 -1.747; H -2.025 -3.263 1.434; H -1.206 1.485 -3.740; H 0.582 1.497 -3.820; H -0.329 0.299 -4.752; H 0.999 -1.706 -1.816; H 1.903 -0.370 -2.591; H 1.051 -1.556 -3.596; H 1.331 -1.664 0.935; H 2.100 -3.198 1.421; H 1.706 -1.989 2.650; H -1.033 -4.610 3.051; H 0.285 -3.782 3.928; H 0.677 -4.980 2.690; H -2.325 2.222 0.111; H -3.332 2.629 1.527; H -3.704 1.186 0.578; H -1.988 -0.210 3.675; H -3.516 -0.242 2.752; H -3.102 1.191 3.701; H 4.274 1.956 -2.847; H 4.668 3.195 -1.651; H 3.294 3.449 -2.765; H 2.893 0.529 0.409; H 4.428 1.426 0.249; H 4.014 0.180 -0.935; H -0.136 0.169 2.365; H 1.231 3.117 -1.743"}}}, "run_times": ["rev-vdW-DF2 relaxation of a crystal and its cell in VASP, 2 runs (368 atoms): 3,511 to 11,112 s each on 32 vCPUs (AMD EPYC, Intel Xeon).", "single points on a crystal, up to r²SCAN+rVV10, in VASP (368 atoms): 1,598 s on 32 vCPUs (AMD EPYC).", "single points on a crystal, up to PBE0, in VASP (368 atoms): 22,711 s on 32 vCPUs (AMD EPYC).", "a search of a molecule's shapes, with the learned potential OrbMol-v2, 4 runs (23 to 46 atoms): 55 to 326 s each on 8 vCPUs (AMD EPYC, Intel Xeon).", "rev-vdW-DF2 relaxation of a molecule in VASP, 4 runs (23 to 46 atoms): 404 to 2,193 s each on 16 vCPUs (AMD EPYC, Intel Xeon).", "single points on a molecule, up to r²SCAN+rVV10, in VASP, 2 runs (23 to 46 atoms): 285 to 634 s each on 16 vCPUs (AMD EPYC, Intel Xeon).", "single points on a molecule, up to PBE0, in VASP, 2 runs (23 to 46 atoms): 80 to 378 s each on 16 vCPUs (AMD EPYC, Intel Xeon)."]}